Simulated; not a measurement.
{"material": "amorphous SiO₂/largely crystalline HfO₂ with an oxide layer of 75% Tl and 25% La", "family": "dipole layers between amorphous silica and largely crystalline hafnia", "design": {"dopant": "Tl", "codopant": "La", "share": 25}, "added_cations_1e14_per_cm2": {"La": 1.81, "Tl": 5.44}, "method": "Learned potentials made this structure. NEP89 quenched the two films, and PET-MAD relaxed them, and then, with every mass set to 25 u, melted the middle of the stack at 5000 K, held it at 3200 K for 4.5 ps, cooled it to 1400 K in 9 ps and then to 100 K, and relaxed it. r²SCAN at 500 eV (PAW, Γ point, dipole correction) then relaxed it for up to 12 steps, towards 0.12 eV/Å. Atoms tagged 0 stayed where the potentials put them, and those tagged 2 moved as one body. The undoped stacks' and crystalline oxides' values were calculated beforehand in the DFT code, with the same PAW files. A threshold shift is the vacuum step of a blank, which is the same stack with a layer of HfO₂, less this stack's.", "check_against_measurements": "This method missed its check: for six elements, differences between mean shifts were 0.32 V off, where 0.25 was allowed and predicting no change gives 0.44. That supports a large change's direction, and not its size. The other quantities are unchecked. No measured shift was compared for Tl.", "limits": "There is no silicon channel, gate metal or fixed charge, and the layer was put at the interface by hand. The potentials have no explicit long-range electrostatics. PET-MAD's energies favour large dipoles more than r²SCAN's do, so it probably exaggerates differences between layers. The slab's free faces can set its gap. The melt's height is fixed by an assumed volume for each oxide, which the added thickness mostly repeats.", "note": "This is one small glass. Its step scatters from glass to glass by 0.6 to 1.2 V, depending on the layer, so only the mean of many is a prediction. A state's shares are as the DFT code divides it among the atoms, and another division would give other shares.", "zero_of_the_shifts": "The blank only adds HfO₂ to HfO₂, which should shift nothing, yet its vacuum step lies 0.26 ± 0.05 V from that of the stack with no layer, for an unknown cause. So the zero of these shifts is unsure by about that much, and those from the blank were mostly more negative than the measured ones.", "threshold_shift_of_all_cells_V": {"mean": -1.09, "standard_error": 0.087, "cells": 125, "mean_from_the_stack_with_no_layer": -0.82}, "r2SCAN": {"vacuum_step_hafnia_less_silica_eV": 0.043, "slab_gap_eV": 3.158, "highest_filled_state_shares": {"O": 0.54, "Si": 0.01, "Hf": 0.03, "Tl": 0.41, "La": 0.01}, "lowest_empty_state_shares": {"O": 0.34, "Si": 0.02, "Hf": 0.01, "Tl": 0.62, "La": 0.0}, "threshold_shift_V": -1.687, "largest_force_left_eV_per_angstrom": 0.095, "dopants": {"La": {"effective_coordination_number": 4.98, "oxygen_bond_angstrom": 2.355, "share_of_its_oxygens_on_Si": 0.18, "share_of_its_oxygens_on_Hf": 0.82}, "Tl": {"effective_coordination_number": 3.76, "oxygen_bond_angstrom": 2.644, "share_of_its_oxygens_on_Si": 0.5, "share_of_its_oxygens_on_Hf": 0.64}}, "Si_O_Si_bridges": 45, "oxygens_on_one_Si": 6, "O_O_bonds": 0}, "structure_from_the_learned_potentials": {"cell_angstrom": [10.5, 10.5, 29.0], "elements": "O O O O O O Si Si Si O O O Si O Si Si Si Si O O O O O Si O O O Si O O Si O O O Si O O O Si O O Si O O O O O Si Si O Si O O O O O Si O O Si O Si O Si Si Si O O Si O O O O Hf Hf O Hf Hf O O Hf O O O Hf O O O O O O O Hf O Hf O O O O O Hf Hf O O O Hf Hf Hf O Hf O Hf O O O Hf O Hf O O O O O Hf O O O O O Hf O O Hf O Hf O O O Hf O O Hf Hf O O O O Tl Tl O O La Tl O Tl Tl La Tl", "tags": "11001100000011010001100001110101101101101100000100001011100001010101011112222112122221212122212121222122211211112112121221211112221211111111221211111111111111", "positions_angstrom": [[1.416, 4.038, 10.937], [3.606, 5.226, 10.665], [2.245, 6.961, 5.867], [9.739, 0.756, 5.081], [0.824, 1.438, 10.972], [6.929, 10.072, 10.16], [4.377, 3.445, 6.649], [8.325, 4.834, 6.429], [2.793, 5.748, 6.796], [3.972, 4.904, 6.016], [1.731, 2.239, 8.719], [9.006, 8.667, 5.408], [3.933, 10.022, 11.956], [2.036, 6.636, 12.103], [6.05, 4.673, 8.657], [8.086, 0.476, 10.803], [5.438, 9.182, 6.485], [8.047, 7.608, 6.206], [8.058, 1.578, 6.852], [2.742, 4.374, 13.17], [2.324, 9.469, 11.804], [2.16, 9.079, 7.618], [0.265, 2.458, 6.657], [9.608, 6.411, 8.44], [4.755, 3.789, 8.209], [7.211, 4.074, 9.675], [3.469, 7.747, 10.175], [10.389, 0.187, 10.516], [3.973, 8.956, 5.81], [8.739, 4.041, 11.817], [6.451, 1.424, 6.729], [7.444, 1.727, 11.58], [1.106, 2.648, 14.573], [10.213, 9.863, 7.288], [8.752, 4.317, 10.222], [9.892, 3.326, 9.593], [1.187, 9.284, 5.21], [5.571, 6.071, 9.319], [2.432, 3.566, 14.642], [9.506, 5.06, 7.542], [9.257, 5.87, 9.936], [2.395, 5.036, 11.756], [5.422, 9.258, 8.128], [1.712, 4.614, 7.267], [3.032, 2.526, 6.535], [6.487, 8.022, 6.079], [5.645, 2.652, 6.017], [3.997, 6.373, 9.553], [9.346, 2.083, 5.991], [3.34, 6.514, 8.108], [2.411, 8.58, 6.082], [6.914, 4.845, 7.276], [9.16, 0.797, 9.608], [8.411, 7.38, 7.814], [0.601, 9.475, 9.755], [9.316, 10.248, 11.722], [0.86, 2.79, 10.044], [0.404, 7.352, 8.211], [8.251, 6.157, 5.492], [1.647, 2.975, 7.29], [6.047, 0.08, 5.926], [2.918, 7.939, 11.679], [5.942, 1.275, 8.262], [7.949, 2.874, 12.703], [10.173, 9.781, 5.667], [5.63, 10.434, 9.239], [8.738, 3.546, 5.507], [4.486, 0.025, 10.452], [0.667, 8.96, 8.232], [2.219, 4.771, 15.74], [4.118, 0.535, 13.152], [3.748, 2.65, 14.863], [6.175, 6.94, 15.716], [2.082, 4.454, 22.387], [9.079, 4.448, 22.393], [0.33, 0.313, 22.095], [0.336, 7.038, 23.488], [7.025, 8.819, 16.127], [5.721, 9.45, 20.228], [7.333, 5.563, 22.108], [7.506, 8.262, 19.65], [7.333, 0.314, 22.102], [5.585, 5.894, 23.919], [0.315, 3.034, 21.904], [3.832, 1.785, 23.488], [1.622, 6.705, 18.943], [2.08, 0.645, 23.905], [5.068, 1.204, 16.906], [5.579, 3.082, 23.873], [1.979, 9.309, 20.159], [2.09, 8.338, 23.851], [3.849, 8.287, 21.9], [0.326, 1.786, 23.487], [9.095, 7.068, 19.83], [3.84, 7.04, 23.488], [7.66, 7.518, 17.635], [9.086, 8.335, 23.865], [5.496, 4.314, 20.318], [2.086, 5.898, 23.911], [2.074, 3.084, 23.854], [5.586, 9.7, 22.384], [0.29, 8.014, 19.767], [9.082, 0.64, 23.913], [3.835, 0.314, 22.093], [5.59, 8.336, 23.863], [7.303, 3.44, 19.73], [4.004, 0.682, 15.351], [5.585, 4.449, 22.396], [3.88, 9.316, 18.085], [3.994, 2.974, 19.793], [2.098, 3.959, 20.209], [5.309, 0.24, 18.655], [5.577, 0.639, 23.911], [9.098, 4.285, 20.314], [6.038, 6.865, 19.452], [7.329, 1.786, 23.495], [5.892, 1.938, 19.551], [9.081, 9.699, 22.386], [4.099, 6.266, 17.622], [9.088, 5.892, 23.917], [3.84, 3.035, 21.907], [8.749, 2.062, 19.243], [3.837, 5.562, 22.103], [2.105, 10.391, 18.316], [3.646, 3.668, 18.019], [2.286, 0.163, 16.22], [0.26, 9.264, 18.082], [9.073, 3.083, 23.871], [7.328, 3.033, 21.91], [2.084, 9.704, 22.38], [9.095, 9.642, 20.165], [0.332, 5.56, 22.102], [2.32, 5.032, 17.742], [0.671, 1.269, 18.95], [9.315, 0.379, 18.388], [5.404, 9.653, 15.313], [8.703, 9.082, 15.216], [6.649, 3.589, 13.315], [0.186, 3.147, 19.681], [7.054, 4.368, 17.957], [0.33, 8.285, 21.902], [7.338, 7.04, 23.495], [6.138, 6.076, 17.613], [7.339, 8.284, 21.905], [3.448, 1.095, 19.273], [8.875, 2.12, 13.754], [7.268, 9.969, 18.017], [9.826, 3.961, 15.799], [4.773, 2.742, 11.937], [0.53, 4.095, 17.993], [4.341, 8.428, 12.41], [10.297, 0.599, 14.662], [6.7, 6.118, 13.241], [9.409, 1.12, 16.563], [3.686, 7.632, 15.437], [6.807, 2.693, 15.927], [3.824, 7.589, 19.682], [10.041, 7.35, 16.37]]}, "structure_after_r2SCAN": {"cell_angstrom": [10.5, 10.5, 29.0], "elements": "O O O O O O Si Si Si O O O Si O Si Si Si Si O O O O O Si O O O Si O O Si O O O Si O O O Si O O Si O O O O O Si Si O Si O O O O O Si O O Si O Si O Si Si Si O O Si O O O O Hf Hf O Hf Hf O O Hf O O O Hf O O O O O O O Hf O Hf O O O O O Hf Hf O O O Hf Hf Hf O Hf O Hf O O O Hf O Hf O O O O O Hf O O O O O Hf O O Hf O Hf O O O Hf O O Hf Hf O O O O Tl Tl O O La Tl O Tl Tl La Tl", "tags": "11001100000011010001100001110101101101101100000100001011100001010101011112222112122221212122212121222122211211112112121221211112221211111111221211111111111111", "positions_angstrom": [[1.46, 4.079, 10.906], [3.64, 5.302, 10.586], [2.245, 6.961, 5.867], [9.739, 0.756, 5.081], [0.818, 1.468, 10.967], [6.944, 10.083, 10.147], [4.377, 3.445, 6.649], [8.325, 4.834, 6.429], [2.793, 5.748, 6.796], [3.972, 4.904, 6.016], [1.731, 2.239, 8.719], [9.006, 8.667, 5.408], [3.957, 10.105, 11.9], [2.016, 6.741, 11.944], [6.05, 4.673, 8.657], [8.104, 0.491, 10.785], [5.438, 9.182, 6.485], [8.047, 7.608, 6.206], [8.058, 1.578, 6.852], [2.903, 4.586, 13.069], [2.351, 9.557, 11.734], [2.16, 9.079, 7.618], [0.265, 2.458, 6.657], [9.608, 6.411, 8.44], [4.755, 3.789, 8.209], [7.223, 4.083, 9.66], [3.55, 7.841, 10.108], [10.393, 0.213, 10.495], [3.973, 8.956, 5.81], [8.766, 4.1, 11.787], [6.451, 1.424, 6.729], [7.497, 1.758, 11.554], [1.368, 2.901, 14.492], [10.213, 9.863, 7.288], [8.763, 4.338, 10.204], [9.913, 3.355, 9.576], [1.187, 9.284, 5.21], [5.619, 6.112, 9.257], [2.698, 3.805, 14.554], [9.506, 5.06, 7.542], [9.264, 5.891, 9.93], [2.431, 5.142, 11.665], [5.422, 9.258, 8.128], [1.712, 4.614, 7.267], [3.032, 2.526, 6.535], [6.487, 8.022, 6.079], [5.645, 2.652, 6.017], [4.06, 6.45, 9.518], [9.346, 2.083, 5.991], [3.34, 6.514, 8.108], [2.411, 8.58, 6.082], [6.914, 4.845, 7.276], [9.172, 0.822, 9.575], [8.411, 7.38, 7.814], [0.614, 9.5, 9.738], [9.328, 10.238, 11.673], [0.877, 2.824, 10.047], [0.404, 7.352, 8.211], [8.251, 6.157, 5.492], [1.647, 2.975, 7.29], [6.047, 0.08, 5.926], [2.946, 8.03, 11.595], [5.942, 1.275, 8.262], [8.052, 2.893, 12.674], [10.173, 9.781, 5.667], [5.644, 10.443, 9.229], [8.738, 3.546, 5.507], [4.49, 0.085, 10.394], [0.667, 8.96, 8.232], [2.551, 5.027, 15.625], [4.161, 0.659, 13.044], [4.024, 2.887, 14.652], [6.507, 7.222, 15.49], [2.476, 4.791, 22.147], [9.473, 4.785, 22.153], [0.724, 0.65, 21.855], [0.729, 7.374, 23.248], [7.386, 9.11, 15.893], [6.107, 9.764, 19.994], [7.727, 5.9, 21.868], [7.886, 8.568, 19.412], [7.727, 0.651, 21.862], [5.978, 6.231, 23.679], [0.708, 3.371, 21.664], [4.225, 2.122, 23.248], [2.012, 7.005, 18.781], [2.474, 0.982, 23.665], [5.428, 1.504, 16.698], [5.973, 3.419, 23.632], [2.368, 9.628, 19.933], [2.484, 8.674, 23.611], [4.243, 8.624, 21.66], [0.72, 2.123, 23.247], [9.48, 7.393, 19.58], [4.234, 7.376, 23.248], [8.034, 7.8, 17.385], [9.48, 8.672, 23.625], [5.892, 4.636, 20.074], [2.48, 6.235, 23.671], [2.468, 3.421, 23.614], [5.979, 10.036, 22.144], [0.677, 8.318, 19.559], [9.476, 0.976, 23.673], [4.229, 0.651, 21.853], [5.984, 8.673, 23.623], [7.697, 3.765, 19.502], [4.329, 0.946, 15.196], [5.979, 4.786, 22.156], [4.262, 9.622, 17.835], [4.41, 3.273, 19.564], [2.494, 4.305, 19.91], [5.696, 0.545, 18.442], [5.971, 0.976, 23.671], [9.484, 4.619, 20.073], [6.426, 7.182, 19.216], [7.723, 2.122, 23.255], [6.294, 2.25, 19.305], [9.475, 10.036, 22.146], [4.46, 6.54, 17.436], [9.482, 6.229, 23.677], [4.233, 3.372, 21.667], [9.142, 2.388, 19.014], [4.231, 5.898, 21.863], [2.48, 10.708, 18.138], [4.064, 3.949, 17.79], [2.604, 0.445, 16.035], [0.642, 9.561, 17.873], [9.467, 3.42, 23.631], [7.721, 3.369, 21.67], [2.477, 10.04, 22.14], [9.468, 9.956, 19.945], [0.726, 5.897, 21.862], [2.686, 5.293, 17.641], [1.05, 1.578, 18.741], [9.704, 0.677, 18.216], [5.764, 9.951, 15.084], [9.051, 9.337, 14.967], [6.771, 3.559, 13.361], [0.548, 3.455, 19.459], [7.446, 4.678, 17.719], [0.723, 8.622, 21.662], [7.732, 7.376, 23.254], [6.504, 6.361, 17.398], [7.733, 8.621, 21.665], [3.847, 1.391, 19.069], [9.118, 2.174, 13.594], [7.642, 10.262, 17.774], [10.153, 4.323, 15.598], [4.886, 2.892, 11.94], [0.86, 4.385, 17.761], [4.361, 8.516, 12.346], [10.678, 0.797, 14.502], [6.738, 6.208, 13.2], [9.785, 1.34, 16.377], [3.962, 7.965, 15.375], [7.341, 2.782, 15.887], [4.218, 7.916, 19.461], [10.414, 7.638, 16.195]]}, "run_times": ["melt and quench of 2 cells with the learned potential PET-MAD, 64 runs (158 atoms): 2,806 to 4,915 s each on 4 vCPUs (AMD EPYC, Intel Xeon).", "r²SCAN relaxation, 125 runs (158 atoms): 82 to 870 s each on 16 vCPUs (AMD EPYC, Intel Xeon).", "HSE06 single point, 4 runs (158 atoms): 416 to 994 s each on 16 vCPUs (AMD EPYC, Intel Xeon)."]}